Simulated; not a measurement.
{"formula": "SrCaAg2Bi2", "space_group": "P3m1", "property": "band gap", "method": {"name": "HSE06, without phonons or spin–orbit coupling, but for the values that name the coupling", "program": "dft", "known_error": "In our tests on 80 compounds of Cu or Ag, HSE06 missed the measured gap by 0.35 eV on average, and was usually too narrow."}, "notes": ["The change that spin–orbit coupling makes to the gap is from HSE06 made self-consistent with it."], "caution": "Some of these results are doubtful; see the notes after them.", "structure": {"cell": {"a": 4.862, "c": 8.052}, "sites": [["Sr", "1a", 0, 0, 0], ["Ca", "1a", 0, 0, 0.4961], ["Ag", "1b", "1/3", "2/3", 0.3193], ["Ag", "1c", "2/3", "1/3", 0.7793], ["Bi", "1b", "1/3", "2/3", 0.7111], ["Bi", "1c", "2/3", "1/3", 0.2289]], "relaxed_in": "r²SCAN+rVV10", "starting_structure": "a calculated one from the Open Quantum Materials Database"}, "values": {"band_gap_eV": 0.13, "gap_type": "direct", "valence_top_at": "Γ", "conduction_bottom_at": "Γ", "least_direct_gap_eV": 0.13, "band_gap_with_spin_orbit_eV": 0.0}, "ground_state": {"method": "r²SCAN+rVV10", "program": "dft", "energy_above_hull_meV_per_atom": 3, "band_gap_eV": 0.06, "band_gap_with_spin_orbit_eV": 0.0, "magnetic_order": "none"}, "notes_on_the_results": {"notes": ["With the coupling, any gap is under 0.05 eV.", "The remaining notes are on the crystal's structure and ground state.", "Spin–orbit coupling takes the ground state's density of states at the Fermi level from 0.00 to 0.03 per eV per atom."]}, "run_times": {"this_property": ["HSE06 single point with band energies, 3 runs (6 atoms, 144 k-points): from 37 s to 41 s (both of those: bands at 4 k-points) on 16 vCPUs (AMD EPYC), summing to 2.0 min.", "HSE06+SOC single point (6 atoms, 144 k-points): 5.3 min on 16 vCPUs (AMD EPYC).", "Together these used 1.9 vCPU-hours."]}}